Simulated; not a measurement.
{"material": "amorphous SiO₂/largely crystalline HfO₂ with an oxide layer of Y, at 3.6×10¹⁴ cations/cm²", "family": "thinner and thicker dipole layers between amorphous silica and largely crystalline hafnia", "design": {"dopant": "Y", "codopant": null, "share": 50, "cations": 4}, "added_cations_1e14_per_cm2": {"Y": 3.63}, "method": "Learned potentials made this structure. NEP89 quenched the two films, and PET-MAD relaxed them, and then, with every mass set to 25 u, melted the middle of the stack at 5000 K, held it at 3200 K for 4.5 ps, cooled it to 1400 K in 9 ps and then to 100 K, and relaxed it. r²SCAN at 500 eV (PAW, Γ point, dipole correction) then relaxed it for up to 12 steps, towards 0.12 eV/Å. Atoms tagged 0 stayed where the potentials put them, and those tagged 2 moved as one body. The undoped stacks' and crystalline oxides' values were calculated beforehand in the DFT code, with the same PAW files. A threshold shift is the vacuum step of a blank, which is the same stack with a layer of HfO₂, less this stack's. The blank's layer has as many cations as this one. What HSE06 adds to the blank is taken from a blank with eight. No cell was tested for whether bonds still join the silica to the hafnia.", "check_against_measurements": "At this dose the method failed its check. With La, Al and Y, mean shifts from the blank were 0.165 V off, where predicting no shift gives 0.166, though the three came out in the measured order. From the stack with no layer, which wasn't the check's zero, they were 0.05 V off. The measured values were interpolated or scaled from other doses, and the other elements and quantities are unchecked at this one. Measured with Y alone, in other stacks: −0.14 V for 0.1 nm of its oxide, and −0.22 V for 0.7 nm (Zheng et al., IEEE Transactions on Electron Devices, 2022).", "limits": "There is no silicon channel, gate metal or fixed charge, and the layer was put at the interface by hand. The potentials have no explicit long-range electrostatics. PET-MAD's energies favour large dipoles more than r²SCAN's do, so it probably exaggerates differences between layers. The slab's free faces can set its gap. The melt's height is fixed by an assumed volume for each oxide, which the added thickness mostly repeats.", "note": "This is one small glass. Its step scatters from glass to glass by 0.6 to 1.2 V, depending on the layer, so only the mean of many is a prediction. A state's shares are as the DFT code divides it among the atoms, and another division would give other shares.", "zero_of_the_shifts": "The blank only adds HfO₂ to HfO₂, which should shift nothing, yet its vacuum step lies 0.21 ± 0.05 V from that of the stack with no layer, for an unknown cause. So the zero of these shifts is unsure by about that much, and those from the blank were mostly more negative than the measured ones. This layer's mean shift is negative from the blank and positive from the stack with no layer, so the calculation doesn't show which way it moves a threshold.", "threshold_shift_of_all_cells_V": {"mean": -0.165, "standard_error": 0.071, "cells": 128, "mean_from_the_stack_with_no_layer": 0.048}, "r2SCAN": {"vacuum_step_hafnia_less_silica_eV": -0.624, "slab_gap_eV": 4.365, "highest_filled_state_shares": {"Si": 0.0, "O": 0.96, "Hf": 0.04, "Y": 0.0}, "lowest_empty_state_shares": {"Si": 0.02, "O": 0.48, "Hf": 0.33, "Y": 0.18}, "threshold_shift_V": -1.12, "largest_force_left_eV_per_angstrom": 0.077, "dopants": {"Y": {"effective_coordination_number": 5.39, "oxygen_bond_angstrom": 2.28, "share_of_its_oxygens_on_Si": 0.32, "share_of_its_oxygens_on_Hf": 0.95}}, "Si_O_Si_bridges": 43, "oxygens_on_one_Si": 10, "O_O_bonds": 0}, "structure_from_the_learned_potentials": {"cell_angstrom": [10.5, 10.5, 28.0], "elements": "Si O O O O O O Si O Si O O Si O Si Si O O O O O O O Si O Si Si Si O Si O O Si O Si O O O Si Si O O O O O O Si Si O O O O O O Si Si O O O O O Si Si O O O O Si O Si O Si O Hf Hf O Hf Hf Hf O O Hf Hf O O Hf Hf O Hf O O O O O O O Hf O Hf Hf O O O Hf O O O O O O Hf O O Hf O O O Hf O O O Hf O O O Hf O Hf O O O O O O O Hf Hf O Hf Hf O O O O Y O Y O O O O O Y Y", "tags": "0001010101010001011001101010100111000001011010011110001100101100101111101222212122212212112121222111122122112211111112222221122111212121122121111111111111", "positions_angstrom": [[4.192, 7.309, 6.329], [10.113, 2.678, 7.005], [5.676, 0.878, 5.207], [3.423, 6.462, 12.892], [7.445, 2.252, 6.712], [6.415, 6.588, 12.291], [2.158, 2.069, 6.484], [7.455, 6.836, 13.499], [2.629, 6.923, 6.102], [0.017, 0.636, 12.108], [1.363, 6.406, 8.43], [2.226, 5.216, 10.541], [7.486, 5.762, 8.663], [6.693, 7.176, 8.55], [5.198, 10.013, 6.026], [8.248, 0.323, 9.859], [8.448, 8.192, 6.462], [7.266, 5.217, 10.21], [2.19, 7.753, 10.739], [10.499, 6.681, 6.062], [5.989, 3.708, 5.339], [2.966, 2.697, 10.842], [0.22, 10.216, 13.415], [3.377, 1.341, 7.279], [0.913, 6.928, 12.884], [1.363, 6.176, 6.802], [6.644, 4.363, 15.137], [5.959, 2.256, 6.089], [4.11, 0.333, 11.041], [1.162, 3.162, 7.165], [6.44, 9.789, 7.047], [9.587, 4.848, 12.581], [1.392, 6.516, 10.01], [9.358, 0.221, 11.054], [8.837, 1.728, 7.31], [5.156, 6.067, 5.97], [8.263, 9.516, 8.866], [6.666, 4.734, 7.709], [5.213, 7.354, 9.167], [0.116, 3.598, 12.429], [4.788, 8.552, 5.423], [5.775, 9.607, 12.65], [4.854, 6.107, 10.106], [4.737, 2.256, 7.189], [6.758, 0.366, 10.511], [1.644, 3.34, 8.721], [6.424, 5.077, 6.115], [5.515, 9.955, 11.102], [5.064, 4.324, 14.73], [9.434, 8.569, 17.347], [1.385, 4.115, 13.274], [8.926, 6.031, 7.98], [8.643, 1.626, 8.917], [3.774, 10.405, 6.695], [1.842, 3.688, 10.234], [10.056, 6.364, 12.195], [4.245, 7.67, 7.927], [7.83, 5.786, 5.615], [5.264, 8.675, 10.137], [1.404, 4.589, 6.479], [2.644, 8.783, 13.359], [2.359, 7.533, 12.351], [8.938, 6.659, 6.469], [8.978, 0.225, 6.697], [10.163, 2.097, 12.84], [2.813, 1.052, 8.776], [10.368, 6.488, 10.598], [2.848, 1.104, 10.421], [1.496, 0.647, 11.292], [5.913, 5.473, 11.192], [8.876, 7.269, 12.793], [8.029, 9.513, 7.255], [2.337, 10.127, 16.165], [9.621, 1.442, 22.366], [4.373, 9.276, 21.265], [0.874, 7.837, 22.79], [6.122, 1.44, 22.367], [5.978, 9.636, 14.662], [9.621, 6.692, 22.365], [4.363, 3.883, 19.109], [2.623, 8.159, 20.973], [7.871, 9.278, 21.268], [2.622, 6.688, 22.362], [0.699, 7.76, 15.564], [0.869, 5.396, 22.732], [0.872, 4.025, 21.264], [9.649, 3.822, 18.281], [7.867, 5.398, 22.739], [2.532, 10.139, 18.115], [0.883, 9.107, 18.97], [7.873, 2.591, 22.792], [7.177, 2.874, 14.889], [6.122, 2.911, 20.977], [7.514, 5.5, 14.416], [7.873, 7.84, 22.793], [4.371, 7.837, 22.791], [7.87, 4.028, 21.267], [3.05, 2.613, 14.31], [6.04, 0.226, 18.566], [2.679, 7.505, 15.1], [6.477, 4.514, 16.748], [2.622, 2.908, 20.972], [4.37, 2.588, 22.791], [4.772, 8.019, 17.418], [7.867, 0.149, 22.741], [9.61, 0.189, 20.782], [8.976, 1.886, 18.297], [6.499, 1.686, 17.309], [0.874, 2.587, 22.79], [2.617, 0.184, 20.78], [2.609, 2.683, 18.736], [7.898, 4.287, 19.139], [2.703, 7.733, 17.304], [3.587, 4.432, 13.39], [9.649, 3.338, 16.29], [4.366, 9.32, 18.997], [1.267, 1.124, 18.495], [0.872, 9.275, 21.264], [9.621, 8.163, 20.977], [6.117, 0.188, 20.781], [0.869, 0.146, 22.734], [4.372, 4.026, 21.264], [2.618, 5.434, 20.78], [7.659, 0.172, 14.993], [7.823, 9.909, 19.078], [6.122, 6.689, 22.366], [6.116, 5.437, 20.779], [8.258, 1.76, 16.225], [0.92, 3.735, 19.173], [0.098, 5.535, 17.392], [4.372, 0.146, 22.736], [3.978, 1.204, 18.152], [6.123, 8.162, 20.978], [4.621, 8.007, 15.378], [9.61, 5.438, 20.78], [6.059, 4.858, 18.645], [9.713, 10.453, 18.443], [9.622, 2.913, 20.977], [2.622, 1.439, 22.364], [0.527, 7.459, 17.524], [4.372, 5.395, 22.735], [4.593, 0.539, 14.876], [2.658, 3.271, 16.889], [5.819, 6.72, 18.296], [1.16, 4.127, 15.621], [0.389, 3.417, 10.853], [4.597, 2.377, 16.008], [9.786, 0.399, 16.43], [5.094, 4.34, 11.985], [2.685, 5.558, 15.148], [7.348, 8.059, 14.538], [5.981, 9.531, 16.95], [9.407, 9.21, 15.096], [2.514, 0.41, 14.167]]}, "structure_after_r2SCAN": {"cell_angstrom": [10.5, 10.5, 28.0], "elements": "Si O O O O O O Si O Si O O Si O Si Si O O O O O O O Si O Si Si Si O Si O O Si O Si O O O Si Si O O O O O O Si Si O O O O O O Si Si O O O O O Si Si O O O O Si O Si O Si O Hf Hf O Hf Hf Hf O O Hf Hf O O Hf Hf O Hf O O O O O O O Hf O Hf Hf O O O Hf O O O O O O Hf O O Hf O O O Hf O O O Hf O O O Hf O Hf O O O O O O O Hf Hf O Hf Hf O O O O Y O Y O O O O O Y Y", "tags": "0001010101010001011001101010100111000001011010011110001100101100101111101222212122212212112121222111122122112211111112222221122111212121122121111111111111", "positions_angstrom": [[4.192, 7.309, 6.329], [10.113, 2.678, 7.005], [5.676, 0.878, 5.207], [3.405, 6.246, 12.839], [7.445, 2.252, 6.712], [6.364, 6.432, 12.325], [2.158, 2.069, 6.484], [7.504, 6.625, 13.447], [2.629, 6.923, 6.102], [0.1, 0.484, 12.072], [1.363, 6.406, 8.43], [2.218, 5.129, 10.539], [7.486, 5.762, 8.663], [6.693, 7.176, 8.55], [5.198, 10.013, 6.026], [8.272, 0.32, 9.858], [8.448, 8.192, 6.462], [7.294, 5.201, 10.193], [2.196, 7.657, 10.689], [10.499, 6.681, 6.062], [5.989, 3.708, 5.339], [2.974, 2.639, 10.865], [0.353, 9.976, 13.296], [3.377, 1.341, 7.279], [0.915, 6.797, 12.773], [1.363, 6.176, 6.802], [6.889, 3.967, 14.891], [5.959, 2.256, 6.089], [4.161, 0.314, 11.067], [1.162, 3.162, 7.165], [6.44, 9.789, 7.047], [9.651, 4.667, 12.584], [1.384, 6.419, 9.995], [9.393, 0.168, 11.032], [8.837, 1.728, 7.31], [5.156, 6.067, 5.97], [8.263, 9.516, 8.866], [6.666, 4.734, 7.709], [5.213, 7.354, 9.167], [0.185, 3.424, 12.441], [4.788, 8.552, 5.423], [5.908, 9.481, 12.564], [4.858, 6.103, 10.092], [4.737, 2.256, 7.189], [6.777, 0.382, 10.485], [1.644, 3.34, 8.721], [6.424, 5.077, 6.115], [5.569, 9.936, 11.069], [5.368, 3.752, 14.35], [9.778, 8.213, 17.154], [1.498, 3.968, 13.197], [8.926, 6.031, 7.98], [8.643, 1.626, 8.917], [3.774, 10.405, 6.695], [1.83, 3.606, 10.245], [10.074, 6.171, 12.118], [4.245, 7.67, 7.927], [7.83, 5.786, 5.615], [5.263, 8.691, 10.086], [1.404, 4.589, 6.479], [2.776, 8.571, 13.28], [2.381, 7.363, 12.279], [8.938, 6.659, 6.469], [8.978, 0.225, 6.697], [10.295, 1.915, 12.873], [2.813, 1.052, 8.776], [10.349, 6.313, 10.523], [2.888, 1.049, 10.419], [1.537, 0.534, 11.208], [5.918, 5.397, 11.13], [8.869, 7.07, 12.65], [8.029, 9.513, 7.255], [2.598, 9.683, 16.048], [9.969, 1.003, 22.15], [4.722, 8.836, 21.049], [1.223, 7.397, 22.573], [6.47, 1.001, 22.15], [6.212, 9.444, 14.56], [9.969, 6.252, 22.148], [4.71, 3.44, 18.908], [2.971, 7.72, 20.756], [8.219, 8.839, 21.052], [2.971, 6.249, 22.146], [1.018, 7.333, 15.399], [1.217, 4.957, 22.515], [1.22, 3.586, 21.047], [9.994, 3.449, 18.133], [8.215, 4.959, 22.522], [2.882, 9.692, 17.982], [1.216, 8.688, 18.798], [8.221, 2.151, 22.576], [7.716, 2.634, 14.642], [6.471, 2.472, 20.76], [7.611, 5.284, 14.337], [8.222, 7.401, 22.576], [4.72, 7.398, 22.574], [8.219, 3.589, 21.05], [3.102, 2.366, 14.222], [6.385, -0.14, 18.367], [3.0, 7.167, 14.92], [6.53, 3.992, 16.491], [2.97, 2.469, 20.755], [4.718, 2.148, 22.574], [5.124, 7.626, 17.212], [8.216, -0.29, 22.524], [9.958, -0.25, 20.565], [9.328, 1.506, 18.104], [6.833, 1.321, 17.1], [1.223, 2.148, 22.574], [2.966, -0.255, 20.564], [2.934, 2.229, 18.588], [8.199, 3.872, 18.901], [3.056, 7.342, 17.16], [3.714, 4.133, 13.258], [10.023, 2.995, 16.157], [4.741, 8.887, 18.812], [1.596, 0.682, 18.322], [1.221, 8.836, 21.048], [9.969, 7.724, 20.761], [6.466, -0.251, 20.564], [1.217, -0.293, 22.517], [4.72, 3.587, 21.047], [2.967, 4.995, 20.563], [7.949, -0.116, 14.805], [8.162, 9.534, 18.852], [6.471, 6.249, 22.149], [6.464, 4.998, 20.562], [8.604, 1.436, 16.025], [1.265, 3.302, 18.982], [0.435, 5.174, 17.283], [4.721, -0.294, 22.52], [4.306, 0.778, 17.986], [6.471, 7.722, 20.761], [4.899, 7.735, 15.185], [9.958, 4.999, 20.563], [6.373, 4.443, 18.427], [10.058, 10.081, 18.232], [9.97, 2.474, 20.761], [2.97, 1.0, 22.147], [0.864, 7.088, 17.351], [4.72, 4.956, 22.519], [4.778, 0.303, 14.797], [2.973, 2.904, 16.782], [6.214, 6.298, 17.993], [1.492, 3.813, 15.528], [0.39, 3.264, 10.848], [4.863, 2.118, 15.928], [10.106, 0.045, 16.209], [5.12, 4.179, 11.769], [3.123, 5.188, 15.051], [7.516, 7.824, 14.507], [6.286, 9.182, 16.761], [9.651, 8.844, 14.936], [2.674, 0.154, 14.139]]}, "run_times": ["melt and quench of 2 cells with the learned potential PET-MAD, 64 runs (154 atoms): 2,004 to 4,438 s each on 4 vCPUs (AMD EPYC, Intel Xeon).", "r²SCAN relaxation, 128 runs (154 atoms): 98 to 738 s each on 16 vCPUs (AMD EPYC, Intel Xeon).", "HSE06 single point, 4 runs (154 atoms): 364 to 607 s each on 16 vCPUs (AMD EPYC)."]}